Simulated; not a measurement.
{"formula": "C5H9GdN2O8", "space_group": "C222_1", "property": "band gap and magnetic moments under pressure", "method": {"name": "r²SCAN+rVV10, from cells of slightly less and more volume with the shape and atoms relaxed, at 0 K", "program": "dft", "known_error": "In our tests of r²SCAN on nine mostly stiff crystals without moments, the gap's dE/d ln V was on average 1.0 eV from the measured one and its dE/dP 7 meV per GPa, though a soft crystal's error per GPa can be many times that, and those tests say nothing of a magnet's slopes."}, "notes": ["The remaining notes are on the crystal's structure and ground state.", "The gap in r²SCAN+rVV10 is typically 20 to 30% too narrow, by our tests.", "r²SCAN+rVV10 can choose the wrong magnetic order, or give one to a crystal that really has none."], "caution": "Some of these results are doubtful; see the notes after them.", "structure": {"cell": {"a": 6.665, "b": 18.621, "c": 8.437}, "sites": [["N", "8c", 0.1391, 0.0605, 0.1672], ["H", "4a", 0.7402, 0, 0], ["H", "4b", 0, 0.1516, 0.25], ["H", "4b", 0, 0.8151, 0.25], ["H", "8c", 0.1572, 0.0061, 0.1726], ["H", "8c", 0.1863, 0.2114, 0.4556], ["H", "8c", 0.2352, 0.0909, 0.1013], ["Gd", "4b", 0, 0.3569, 0.25], ["C", "4a", 0.5745, 0, 0], ["C", "4b", 0, 0.0931, 0.25], ["C", "4b", 0, 0.8743, 0.25], ["C", "8c", 0.2264, 0.2574, 0.5321], ["O", "8c", 0.0155, 0.4498, 0.4317], ["O", "8c", 0.1637, 0.0942, 0.7249], ["O", "8c", 0.1764, 0.3188, 0.4859], ["O", "8c", 0.1808, 0.2551, 0.1585]], "relaxed_in": "r²SCAN+rVV10", "starting_structure": "a measured one from the Crystallography Open Database"}, "values": {"gap_slope_with_pressure_meV_per_GPa": null, "gap_slope_with_log_volume_eV": null, "least_direct_gap_slope_with_log_volume_eV": null, "log_moment_slope_with_log_volume": 0.0, "hydrostatic_bulk_modulus_GPa": 37.0}, "ground_state": {"method": "r²SCAN+rVV10", "program": "dft", "energy_above_hull_meV_per_atom": 129, "band_gap_eV": 5.05, "magnetic_order": "antiferromagnetic", "kind_of_order_is_decided_in_this_method": false}, "notes_on_the_results": {"notes": ["With 2% less and more volume (steps of 0.02 in ln V), and the shape and atoms relaxed, in the same magnetic order, the pressure changes by +0.75 and −0.73 GPa, which is a bulk modulus of 37.0 GPa. Each 1% of volume changes a by 0.27%, b by −0.12% and c by 0.84%.", "The r²SCAN+rVV10 gap changes by −16 meV when squeezed and by −12 meV when stretched. Those make no single slope. The squeezed side alone gives a dE/d ln V of 0.82 eV and the stretched side −0.59, and neither counts as a result.", "The least direct gap changes by −10 meV when squeezed and by −33 meV when stretched. Those make no single slope. The squeezed side alone gives a dE/d ln V of 0.49 eV and the stretched side −1.67, and neither counts as a result.", "The integral of the spin density's size, which is 0.28 μB per atom, changes by 0.00% when squeezed and by 0.00% when stretched, so d ln m/d ln V is 0.00.", "Its elastic constants didn't settle whether the structure is mechanically stable, and these results are for it with its symmetry kept.", "The remaining notes are on the crystal's structure and ground state.", "The magnetic order is undecided, since the lowest states are too close to rank with confidence.", "The gap depends on the order: in r²SCAN+rVV10 and on the same k-points, another state, with a net moment of 7.0 μB per formula unit, has a gap that is 0.06 eV narrower."]}, "run_times": {"this_property": ["r²SCAN+rVV10 relaxation in a fixed cell, 6 runs (50 atoms, 72 k-points, spin-polarised): from 68 s (1 step) to 4.2 min (8 steps) on 16 vCPUs (AMD EPYC), summing to 16 min.", "r²SCAN+rVV10 single point with band energies, 3 runs (50 atoms, 72 k-points, spin-polarised): from 54 s to 68 s (both of those: bands at 24 k-points) on 16 vCPUs (AMD EPYC), summing to 3.1 min.", "Together these used 5.2 vCPU-hours."]}}